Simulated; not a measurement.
{"formula": "FeAl", "space_group": "P4/mmm", "property": "the elastic constants, and the bulk, shear and Young's moduli", "method": {"name": "small strains, starting from the crystal as relaxed in revTPSS", "program": "VASP 6.6.1", "run_in": "revTPSS", "as_run": ["VASP strained the relaxed crystal, in revTPSS."], "in_general": "The cell is strained slightly along each independent direction, its atoms are relaxed, and the elastic constants are read from the stresses, in the ground state's own method and magnetic order. The moduli are Hill's means for a dense polycrystal at 0 K. They say how a perfect crystal gives at first, and nothing of when it yields or breaks. Our DFT code, VASP or ABINIT gives the forces and stresses, and our own scripts fit the constants to them. Outside our DFT code they also relax the atoms, and they correct VASP's stress for its cutoff."}, "notes": ["VASP strained the relaxed crystal, in revTPSS."], "caution": "Some of these results are doubtful; see the notes after them.", "structure": {"cell": {"a": 2.92, "c": 2.735}, "sites": [["Fe", "1a", 0, 0, 0], ["Al", "1d", 0.5, 0.5, 0.5]], "relaxed_in": "revTPSS", "starting_structure": "a measured one from the Crystallography Open Database"}, "values": {"bulk_modulus_in_GPa": null, "shear_modulus_in_GPa": null, "Young's_modulus_in_GPa": null}, "notes_on_the_results": {"notes": ["Stiffness: no reliable result. A strained cell lies 0.6 meV per atom lower than it would if its stress were linear in the strain, so the stresses give no reliable elastic constants. That can happen where a strain lets an open shell's orbitals or spins settle into another state, or where the crystal is near an instability.", "A linear fit to the stresses all the same gives, in GPa, C₁₁ = 212, C₁₂ = 101, C₁₃ = 99.4, C₃₃ = 333, C₄₄ = 143, C₆₆ = 158 (atoms relaxed under strains of about 2%, x along a and y in the plane of a and b). Hill's mean of those gives a bulk modulus of 148 GPa and a shear modulus of 111 GPa. These numbers may be far off, and don't count as results."]}, "run_times": {"this_calculation": ["The learned potential PET-OMat, finite-difference Hessian to precondition DFT's relaxation, 5 runs (4 atoms): 1 s each on 4 vCPUs (AMD EPYC), summing to 5 s.", "VASP, revTPSS relaxation in a fixed cell for the elastic constants, 4 runs (4 atoms, 8,748 k-points, spin-polarised, 1 step): 11 min to 2.5 h each on 32 vCPUs, summing to 4.3 h.", "VASP, revTPSS relaxation in a fixed cell for the elastic constants (4 atoms, 8,748 k-points, spin-polarised, 1 step): 8.7 min on 16 vCPUs (Intel Xeon).", "Together these used 141 vCPU-hours."]}}